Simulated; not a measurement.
{"formula": "C8H8CoN4O2S2", "space_group": "P2_1/c", "property": "phonon spectrum", "method": {"name": "harmonic phonons by finite displacements in r²SCAN+rVV10", "program": "The DFT code for the forces and phonopy 4.13 for the interpolation, with our own scripts for the force constants and sums", "known_error": "In our tests of r²SCAN on magnetic insulators, mostly with a U, the highest optical frequency at Γ, without any longitudinal shift, was typically 1% from the measured one and at worst 35% (17 crystals), and the entropy, which lacks the spins' part, up to 22% too low (4)."}, "notes": ["The force constants are from frozen waves at 8 distinct wavevectors, on a superlattice that is at least 11 Å across.", "Its magnetic state has less symmetry than its space group, as has any distortion that comes with it, which can split modes, and where it makes two kinds of one named point, the softer is listed.", "The LO–TO splitting is from Born charges and ε∞ found by perturbation theory with PBEsol+U, on the crystal as relaxed in PBEsol+U, with a U of 3.32 eV on Co, so the longitudinal modes and the highest frequency are less sure than the rest.", "The sums over the modes are given whether or not the crystal survives to each temperature, and leave out anharmonicity, thermal expansion and the spins' part.", "An instability between the calculated wavevectors could be missed, as could a weak one to a uniform strain.", "The Debye temperature is that of a Debye spectrum with the same mean frequency, and can lie far from the usual one, which rests on the sound waves.", "The dispersion's lines are in the reciprocal axes of the conventional cell, and run from Γ up to the wave that doubles the primitive cell. A point with * is interpolated, which is least sure for the lowest branches, and can make a real mode imaginary. At ζ = 0 the longitudinal modes have their shift for that direction. Only the lowest and the highest modes are listed, and … stands for the rest.", "Wavevectors q are in the reciprocal axes of the conventional cell.", "The remaining notes are on the crystal's structure and ground state.", "Without a U, the gap in r²SCAN+rVV10 of a compound with moments on an open d shell can be several times too narrow.", "r²SCAN+rVV10 can choose the wrong magnetic order, or give one to a crystal that really has none."], "caution": "Some of these results are doubtful; see the notes after them.", "structure": {"cell": {"a": 5.693, "b": 14.158, "c": 6.802, "beta": 96.58}, "sites": [["Co", "2a", 0, 0, 0], ["C", "4e", 0.2151, 0.1662, 0.4506], ["C", "4e", 0.366, 0.0813, 0.4741], ["C", "4e", 0.4094, 0.5821, 0.9277], ["C", "4e", 0.4809, 0.1091, 0.0147], ["O", "4e", 0.0665, 0.5066, 0.804], ["N", "4e", 0.2781, 0.5026, 0.8996], ["N", "4e", 0.2875, 0.0792, 0.9905], ["H", "4e", 0.05, 0.1527, 0.5128], ["H", "4e", 0.1694, 0.1834, 0.2946], ["H", "4e", 0.3068, 0.2257, 0.5257], ["H", "4e", 0.3288, 0.646, 0.865], ["S", "4e", 0.2509, 0.6507, 0.4529]], "relaxed_in": "r²SCAN+rVV10", "starting_structure": "a measured one from the Crystallography Open Database"}, "values": {"has_imaginary_modes": null, "highest_frequency_cm-1": 3219, "optical_frequencies_at_gamma_cm-1": [5, 30, 60, 63, 65, 69, 76, 98, 101, 102, 103, 104, 112, 113, 116, 121, 128, 133, 137, 139, 141, 152, 163, 165, 167, 171, 176, 186, 189, 205, 207, 208, 210, 221, 226, 231, 234, 248, 252, 300, 303, 311, 311, 312, 312, 320, 321, 339, 339, 408, 411, 455, 456, 467, 467, 470, 470, 471, 471, 473, 474, 481, 482, 487, 488, 548, 549, 624, 624, 634, 634, 716, 717, 725, 725, 789, 790, 829, 829, 829, 830, 864, 867, 876, 877, 891, 892, 1009, 1011, 1025, 1028, 1034, 1036, 1040, 1040, 1155, 1155, 1190, 1191, 1252, 1252, 1288, 1288, 1294, 1295, 1329, 1330, 1373, 1377, 1378, 1379, 1382, 1384, 1432, 1434, 1442, 1448, 1449, 1454, 1474, 1474, 1523, 1524, 1555, 1558, 1668, 1670, 2129, 2132, 2133, 2138, 3053, 3053, 3054, 3054, 3117, 3117, 3118, 3118, 3163, 3163, 3164, 3164, 3216, 3217, 3218, 3219], "frequencies_at_zone_boundary_cm-1": {"q = (0, 1/2, 0)": [5, 5, 19, 19, 41, 41, 61, 61, 85, 85, 93, 93, 101, 101, 108, 108, 115, 115, 128, 128, 135, 135, 142, 142, 158, 158, 167, 167, 173, 173, 188, 188, 206, 206, 208, 208, 224, 224, 233, 233, 250, 250, 301, 301, 310, 310, 314, 314, 320, 320, 339, 339, 411, 411, 455, 455, 467, 467, 470, 470, 471, 471, 475, 475, 481, 481, 487, 487, 548, 548, 624, 624, 634, 634, 717, 717, 725, 725, 790, 790, 829, 829, 830, 830, 865, 865, 876, 876, 892, 892, 1010, 1010, 1026, 1026, 1035, 1035, 1040, 1040, 1155, 1155, 1191, 1191, 1252, 1252, 1288, 1288, 1295, 1295, 1330, 1330, 1375, 1375, 1378, 1378, 1383, 1383, 1433, 1433, 1444, 1444, 1452, 1452, 1474, 1474, 1524, 1524, 1558, 1558, 1669, 1669, 2130, 2130, 2137, 2137, 3053, 3053, 3054, 3054, 3117, 3117, 3118, 3118, 3164, 3164, 3164, 3164, 3217, 3217, 3219, 3219], "q = (0, 0, 1/2)": [35, 35, 53, 53, 60, 60, 70, 70, 82, 82, 98, 98, 107, 107, 112, 113, 120, 120, 124, 124, 135, 135, 136, 136, 148, 148, 153, 154, 165, 165, 193, 193, 198, 198, 221, 221, 230, 230, 235, 235, 254, 254, 305, 305, 307, 307, 315, 315, 326, 326, 332, 332, 401, 401, 463, 463, 464, 464, 470, 470, 472, 472, 479, 479, 482, 482, 488, 488, 552, 552, 627, 627, 632, 632, 718, 718, 727, 727, 790, 790, 829, 829, 829, 829, 866, 866, 879, 880, 892, 892, 1013, 1013, 1027, 1027, 1035, 1035, 1040, 1040, 1155, 1155, 1199, 1199, 1251, 1251, 1288, 1288, 1296, 1296, 1330, 1330, 1375, 1375, 1378, 1378, 1386, 1386, 1439, 1439, 1441, 1441, 1449, 1449, 1477, 1477, 1524, 1524, 1556, 1556, 1667, 1667, 2130, 2130, 2135, 2135, 3053, 3054, 3054, 3054, 3117, 3118, 3118, 3118, 3164, 3164, 3164, 3164, 3217, 3217, 3219, 3219], "q = (0, 1/2, 1/2)": [43, 43, 51, 51, 63, 63, 65, 65, 81, 81, 101, 101, 101, 101, 116, 116, 120, 120, 125, 125, 130, 130, 137, 137, 150, 150, 154, 154, 164, 164, 192, 192, 198, 198, 220, 220, 230, 230, 235, 235, 254, 254, 305, 305, 307, 307, 315, 315, 326, 326, 332, 332, 401, 401, 462, 462, 464, 464, 469, 469, 474, 474, 480, 480, 481, 481, 487, 487, 552, 552, 627, 627, 632, 632, 718, 718, 727, 727, 790, 790, 829, 829, 829, 829, 866, 866, 879, 879, 892, 892, 1013, 1013, 1027, 1027, 1035, 1035, 1040, 1040, 1155, 1155, 1199, 1199, 1251, 1251, 1288, 1288, 1296, 1296, 1330, 1330, 1375, 1375, 1378, 1378, 1386, 1386, 1439, 1439, 1441, 1441, 1449, 1449, 1477, 1477, 1524, 1524, 1556, 1556, 1667, 1667, 2130, 2130, 2135, 2135, 3053, 3053, 3054, 3054, 3117, 3117, 3118, 3118, 3164, 3164, 3164, 3164, 3217, 3217, 3218, 3218], "q = (1/2, 1/2, 1/2)": [52, 52, 58, 58, 78, 78, 97, 97, 98, 98, 98, 98, 107, 107, 113, 113, 120, 120, 130, 130, 139, 139, 146, 146, 154, 154, 165, 165, 166, 166, 191, 191, 192, 192, 209, 209, 210, 210, 244, 244, 255, 255, 303, 303, 304, 304, 308, 308, 324, 324, 364, 364, 408, 408, 449, 449, 460, 460, 467, 467, 472, 472, 476, 476, 480, 480, 486, 486, 547, 547, 624, 624, 637, 637, 714, 714, 726, 726, 789, 789, 821, 821, 828, 828, 869, 869, 880, 880, 895, 895, 1011, 1011, 1024, 1024, 1032, 1032, 1038, 1038, 1156, 1156, 1200, 1200, 1250, 1250, 1289, 1289, 1295, 1295, 1329, 1329, 1373, 1373, 1375, 1375, 1395, 1395, 1440, 1440, 1442, 1442, 1448, 1448, 1470, 1470, 1524, 1524, 1557, 1557, 1672, 1672, 2142, 2142, 2149, 2149, 3054, 3054, 3054, 3054, 3118, 3118, 3118, 3118, 3164, 3164, 3164, 3164, 3217, 3217, 3218, 3218], "q = (1/2, 0, 1/2)": [52, 52, 56, 56, 82, 83, 89, 89, 100, 100, 102, 102, 106, 106, 113, 113, 119, 119, 129, 129, 139, 139, 150, 150, 152, 152, 161, 162, 168, 169, 191, 191, 192, 192, 207, 207, 212, 212, 244, 244, 255, 255, 302, 302, 304, 304, 308, 308, 324, 324, 364, 364, 408, 408, 449, 449, 460, 460, 467, 467, 471, 471, 475, 475, 481, 481, 486, 486, 547, 547, 624, 624, 637, 637, 714, 714, 726, 726, 789, 789, 821, 821, 828, 828, 869, 869, 879, 880, 895, 895, 1011, 1011, 1024, 1024, 1032, 1032, 1038, 1038, 1156, 1156, 1200, 1200, 1250, 1250, 1289, 1289, 1295, 1295, 1329, 1329, 1373, 1373, 1376, 1376, 1395, 1395, 1440, 1440, 1442, 1442, 1448, 1448, 1470, 1470, 1524, 1524, 1557, 1557, 1672, 1672, 2142, 2142, 2149, 2149, 3054, 3054, 3054, 3054, 3118, 3118, 3118, 3118, 3164, 3164, 3164, 3164, 3217, 3217, 3218, 3218], "q = (1/2, 0, 0)": [52, 53, 58, 60, 72, 72, 73, 77, 82, 88, 93, 103, 107, 110, 111, 118, 118, 126, 128, 133, 137, 141, 142, 144, 153, 156, 164, 176, 176, 182, 190, 190, 208, 209, 210, 213, 216, 218, 236, 236, 252, 255, 302, 304, 304, 306, 310, 310, 327, 328, 352, 352, 399, 399, 460, 460, 460, 461, 468, 468, 470, 471, 475, 476, 476, 478, 486, 488, 549, 550, 626, 627, 635, 635, 715, 715, 726, 728, 789, 789, 820, 822, 828, 829, 868, 870, 878, 879, 895, 896, 1010, 1013, 1022, 1026, 1031, 1032, 1037, 1037, 1156, 1157, 1204, 1204, 1249, 1249, 1289, 1290, 1295, 1296, 1329, 1331, 1373, 1374, 1375, 1376, 1396, 1397, 1432, 1434, 1444, 1448, 1450, 1452, 1470, 1471, 1524, 1525, 1556, 1558, 1669, 1672, 2140, 2144, 2146, 2153, 3053, 3054, 3054, 3054, 3117, 3117, 3118, 3118, 3163, 3163, 3164, 3164, 3217, 3217, 3218, 3219], "q = (1/2, 1/2, 0)": [55, 55, 57, 57, 72, 72, 74, 74, 89, 89, 94, 94, 106, 106, 119, 119, 120, 120, 133, 133, 138, 138, 143, 143, 154, 154, 169, 169, 182, 182, 188, 188, 209, 209, 211, 211, 217, 217, 236, 236, 254, 254, 303, 303, 305, 305, 310, 310, 327, 327, 352, 352, 399, 399, 458, 458, 461, 461, 469, 469, 471, 471, 477, 477, 477, 477, 486, 486, 550, 550, 627, 627, 635, 635, 715, 715, 727, 727, 789, 789, 821, 821, 829, 829, 869, 869, 879, 879, 895, 895, 1011, 1011, 1025, 1025, 1031, 1031, 1037, 1037, 1157, 1157, 1204, 1204, 1249, 1249, 1289, 1289, 1295, 1295, 1330, 1330, 1374, 1374, 1376, 1376, 1397, 1397, 1433, 1433, 1446, 1446, 1451, 1451, 1471, 1471, 1525, 1525, 1557, 1557, 1670, 1670, 2141, 2141, 2150, 2150, 3053, 3053, 3054, 3054, 3117, 3117, 3118, 3118, 3163, 3163, 3164, 3164, 3217, 3217, 3218, 3218]}, "dispersion_cm-1": {"(ζ, 0, 0)": {"ζ = 0": [0, 0, 0, 5, 30, 61, 63, 65, 69, 76, 98, 101, 102, 103, 104, 113, 113, "…", 3164, 3217, 3217, 3218, 3219], "ζ = 1/4*": [30, 34, 41, 57, 62, 63, 68, 70, 84, 87, 97, 101, 102, 111, 113, "…", 3164, 3164, 3216, 3217, 3218, 3219], "ζ = 1/2": [52, 53, 58, 60, 72, 72, 73, 77, 82, 88, 93, 103, 107, 110, 111, "…", 3164, 3164, 3217, 3217, 3218, 3219]}, "(0, ζ, 0)": {"ζ = 0": [0, 0, 0, 5, 30, 61, 63, 65, 70, 76, 98, 101, 102, 103, 104, 113, 113, "…", 3164, 3217, 3218, 3218, 3219], "ζ = 1/4*": [3, 6, 10, 22, 27, 54, 62, 63, 77, 80, 97, 98, 101, 102, 106, "…", 3164, 3164, 3217, 3217, 3219, 3219], "ζ = 1/2": [5, 5, 19, 19, 41, 41, 61, 61, 85, 85, 93, 93, 101, 101, 108, 108, 115, 115, 128, 128, 135, 135, 142, 142, 158, 158, 167, 167, 173, 173, "…", 3118, 3118, 3164, 3164, 3164, 3164, 3217, 3217, 3219, 3219]}, "(0, 0, ζ)": {"ζ = 0": [0, 0, 0, 5, 30, 61, 63, 65, 69, 76, 98, 101, 103, 103, 104, 113, 113, "…", 3164, 3217, 3217, 3218, 3219], "ζ = 1/4*": [15, 29, 42, 50, 52, 53, 60, 70, 71, 86, 90, 93, 103, 104, 108, "…", 3164, 3164, 3217, 3217, 3218, 3219], "ζ = 1/2": [35, 35, 53, 53, 60, 60, 70, 70, 82, 82, 98, 98, 107, 107, 112, "…", 3164, 3164, 3164, 3164, 3217, 3217, 3219, 3219]}}, "density_of_states": {"bin_width_cm-1": 200, "percent_of_modes": [22, 13, 12, 7, 7, 7, 10, 8, 1, 0, 3, 0, 0, 0, 0, 8, 3]}, "mean_frequency_cm-1": 964, "mean_frequency_by_element_cm-1": {"Co": 177, "C": 825, "O": 482, "N": 721, "H": 1627, "S": 234}, "debye_temperature_of_the_mean_frequency_K": 1849, "widest_gap_cm-1": 893, "branch_groups": [{"branches": 42, "range_cm-1": [0, 255], "kinetic_energy_percent": {"C": 26, "S": 23, "N": 21, "H": 14, "Co": 11}}, {"branches": 10, "range_cm-1": [300, 364], "kinetic_energy_percent": {"C": 32, "O": 27, "H": 16, "Co": 13}}, {"branches": 2, "range_cm-1": [399, 412], "kinetic_energy_percent": {"O": 74, "C": 20}}, {"branches": 14, "range_cm-1": [449, 488], "kinetic_energy_percent": {"C": 63, "N": 19}}, {"branches": 2, "range_cm-1": [547, 553], "kinetic_energy_percent": {"O": 43, "C": 29, "N": 23}}, {"branches": 4, "range_cm-1": [624, 637], "kinetic_energy_percent": {"N": 33, "C": 32, "H": 18, "O": 17}}, {"branches": 2, "range_cm-1": [714, 718], "kinetic_energy_percent": {"N": 51, "C": 29, "H": 16}}, {"branches": 2, "range_cm-1": [725, 731], "kinetic_energy_percent": {"C": 51, "O": 27, "H": 13}}, {"branches": 2, "range_cm-1": [789, 790], "kinetic_energy_percent": {"C": 76}}, {"branches": 4, "range_cm-1": [820, 831], "kinetic_energy_percent": {"N": 40, "S": 37, "C": 22}}, {"branches": 4, "range_cm-1": [864, 881], "kinetic_energy_percent": {"H": 62, "C": 27}}, {"branches": 2, "range_cm-1": [891, 896], "kinetic_energy_percent": {"H": 51, "C": 31, "O": 11}}, {"branches": 2, "range_cm-1": [1009, 1015], "kinetic_energy_percent": {"H": 58, "C": 36}}, {"branches": 6, "range_cm-1": [1022, 1042], "kinetic_energy_percent": {"H": 63, "C": 36}}, {"branches": 2, "range_cm-1": [1155, 1158], "kinetic_energy_percent": {"C": 51, "O": 19, "N": 18, "H": 11}}, {"branches": 2, "range_cm-1": [1190, 1206], "kinetic_energy_percent": {"H": 34, "N": 33, "C": 20, "O": 13}}, {"branches": 2, "range_cm-1": [1249, 1252], "kinetic_energy_percent": {"C": 42, "N": 38, "H": 19}}, {"branches": 4, "range_cm-1": [1288, 1297], "kinetic_energy_percent": {"H": 42, "C": 37, "N": 18}}, {"branches": 2, "range_cm-1": [1329, 1332], "kinetic_energy_percent": {"N": 41, "C": 30, "H": 15, "O": 14}}, {"branches": 6, "range_cm-1": [1372, 1397], "kinetic_energy_percent": {"H": 63, "C": 27}}, {"branches": 6, "range_cm-1": [1432, 1454], "kinetic_energy_percent": {"H": 94}}, {"branches": 2, "range_cm-1": [1470, 1482], "kinetic_energy_percent": {"H": 74, "C": 16}}, {"branches": 2, "range_cm-1": [1523, 1525], "kinetic_energy_percent": {"C": 50, "N": 45}}, {"branches": 2, "range_cm-1": [1555, 1559], "kinetic_energy_percent": {"C": 75, "H": 18}}, {"branches": 2, "range_cm-1": [1667, 1672], "kinetic_energy_percent": {"C": 83}}, {"branches": 4, "range_cm-1": [2129, 2160], "kinetic_energy_percent": {"C": 60, "N": 40}}, {"branches": 4, "range_cm-1": [3053, 3054], "kinetic_energy_percent": {"H": 97}}, {"branches": 4, "range_cm-1": [3117, 3118], "kinetic_energy_percent": {"H": 91}}, {"branches": 4, "range_cm-1": [3163, 3164], "kinetic_energy_percent": {"H": 91}}, {"branches": 4, "range_cm-1": [3216, 3219], "kinetic_energy_percent": {"H": 91}}], "zero_point_energy_meV_per_atom": 179.3, "vibrational_free_energy_meV_per_atom": {"50 K": 179, "100 K": 178, "200 K": 171, "298 K": 159, "600 K": 101, "1000 K": -17}, "vibrational_entropy_J_per_K_mol_atoms": {"50 K": 1.4, "100 K": 4.2, "200 K": 9.2, "298 K": 13.4, "600 K": 23.4, "1000 K": 33.0}, "isochoric_heat_capacity_J_per_K_mol_atoms": {"50 K": 2.6, "100 K": 5.5, "200 K": 9.2, "298 K": 11.7, "600 K": 17.0, "1000 K": 20.4}, "isochoric_specific_heat_at_298_K_J_per_g_K": 0.932, "mean_on_site_force_constant_N_per_m": {"Co": 147, "C": 805, "O": 316, "N": 716, "H": 227, "S": 221}, "rms_displacement_along_one_axis_at_298_K_Å": null, "rms_displacement_along_one_axis_at_0_K_Å": null, "rms_displacement_by_axis_at_298_K_Å": null}, "ground_state": {"method": "r²SCAN+rVV10", "program": "dft", "energy_above_hull_meV_per_atom": 371, "magnetic_order": "antiferromagnetic"}, "notes_on_the_results": {"notes": ["The mode of 5 cm⁻¹ at Γ is within the calculation's noise of zero, and so might be imaginary.", "The optical frequencies at Γ are without the shift of the longitudinal modes, which takes none above the highest.", "The zone's boundary is listed only where a wave doubles the cell. The softest mode there has 29% of its kinetic energy on C, 22% on S, 18% on Co and 17% on N. H moves furthest.", "A mode at Γ or on the zone's boundary is too soft, beside the calculation's noise, to be sure of its frequency or that it's real, so the displacements are unsettled and may be far off, and the sums at 50 to 200 K are less sure than the rest.", "The forces are those of its calculated antiferromagnetic order at 0 K."]}, "run_times": {"this_property": ["r²SCAN+rVV10 single point, 676 runs (spin-polarised): from 65 s (100 atoms, 24 k-points) to 31 min (200 atoms, 12 k-points) on 16 vCPUs, summing to 64 h.", "PBEsol+U single point, 2 runs (100 atoms, 12 k-points, spin-polarised): 28 to 53 s each on 16 vCPUs (Intel Xeon).", "PBEsol+U search for the lowest filling of the orbitals (100 atoms, 3 k-points, spin-polarised, light settings): 1.8 min on 16 vCPUs (Intel Xeon).", "PBEsol+U relaxation, 3 runs (100 atoms, spin-polarised): from 77 s (40 k-points, 2 steps) to 6.7 min (12 k-points, 14 steps) on 16 vCPUs (Intel Xeon), summing to 9.5 min.", "PBEsol+U single point with band energies, 3 runs (100 atoms, 40 k-points, spin-polarised): from 89 s (bands at 15 k-points) to 3.1 min (bands at 27 k-points) on 16 vCPUs (Intel Xeon), summing to 7.5 min.", "PBEsol+U DFPT permittivity and Born charges with their ground state (100 atoms, 20 k-points, further k-points of its own for the field's response, spin-polarised): 4.4 min on 16 vCPUs (AMD EPYC).", "phonopy, phonon spectrum and thermal properties from given force constants (50 atoms): 65 s on 4 vCPUs (Intel Xeon).", "phonopy, phonon density of states from given force constants (50 atoms): 11 s on 4 vCPUs (Intel Xeon).", "phonopy, phonon dispersion from given force constants (50 atoms): 3 s on 4 vCPUs (Intel Xeon).", "Together these used 1029 vCPU-hours."]}}